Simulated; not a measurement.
{"formula": "Rb2KPuO5", "space_group": "Immm", "property": "refractive index and optical absorption", "method": {"name": "r²SCAN by independent particles, moved to HSE06's gap, without excitons, local fields, phonons or spin–orbit coupling", "program": "dft", "known_error": "We have no test on magnets, and in our tests on 54 other crystals with direct gaps over 1.2 eV, it missed the refractive index measured below the gap by 3% on average."}, "notes": ["In a magnet one shift for all transitions is crude, and those within an ion's own shell, which colour many such crystals, are missing. With Pu, spin–orbit coupling could lower the edge by anything from almost nothing to about 1.2 eV, and no value from this spectrum is corrected for that. If p, d or f levels of Pu form a band edge, spin–orbit coupling mixes them, which can brighten a weak or forbidden transition, though not one that parity forbids, and can shrink the spread between polarisations. r²SCAN misplaces the f levels of Pu, so the transitions from or to them are unreliable.", "Spin–orbit coupling, which is left out, splits a partly filled f shell, and may change the gap and this spectrum markedly.", "The onsets share the error of HSE06's gap. We have no test on such magnets, and in our tests on four magnetic dioxides of actinides HSE06 missed the measured gap by 0.3 eV on average.", "The remaining notes are on the crystal's structure and ground state.", "A partly filled 5f shell has several states in r²SCAN, and a calculation can end in one that is up to 0.1 eV per atom above the lowest, with another gap and another ranking of the magnetic orders.", "r²SCAN puts the filled 5f levels of plutonium too high and the empty ones too low, so the real gap may be much wider than r²SCAN's, as it was by 1.5 to 2 eV in our tests of three dioxides.", "With spin–orbit coupling a gap in r²SCAN is usually too narrow, so it needn't be nearer the real one than the gap without.", "r²SCAN can choose the wrong magnetic order, or give one to a crystal that really has none."], "caution": "The crystal's structure or ground state is in some doubt; see the notes after the results.", "values": {"refractive_index_at_long_wavelengths": 1.91, "electronic_permittivity": 3.64, "refractive_index_at_589_nm": 1.99, "refractive_index_at_589_nm_by_polarisation": {"along a": 2.02, "along b": 1.97, "along c": 1.99}, "birefringence_at_long_wavelengths": 0.024, "birefringence_at_589_nm": 0.051, "abbe_number": 13, "onset_of_direct_absorption_at_1_per_μm_eV": 3.41, "onset_above_band_gap_eV": 0.19, "onset_of_direct_absorption_at_10_per_μm_eV": 3.56, "direct_absorption_at_589_nm_per_μm": 0, "efficiency_of_an_ideal_solar_cell_0.5_μm_thick_by_direct_absorption_percent": 1.8}, "structure": {"cell": {"a": 4.304, "b": 6.187, "c": 12.968}, "sites": [["Rb", "4i", 0, 0, 0.2767], ["K", "2b", 0, 0.5, 0.5], ["Pu", "2d", 0.5, 0, 0.5], ["O", "2c", 0.5, 0.5, 0], ["O", "8l", 0, 0.2805, 0.1061]], "relaxed_in": "r²SCAN", "starting_structure": "a calculated one from the Alexandria database"}, "ground_state": {"method": "r²SCAN", "program": "dft", "energy_above_hull_meV_per_atom": 0, "magnetic_order": "antiferromagnetic"}, "notes_on_the_results": {"notes": ["Every transition is moved up by 1.30 eV, which makes the least direct gap 3.22 eV, as in HSE06. That is also its band gap, to within 0.02 eV.", "The transition across r²SCAN's least direct gap is forbidden or nearly so: its Kane energy 2|p|²/m is under 0.01 eV. No transition at that point up to 3.0 eV higher has a mean Kane energy of 1 eV.", "Some polarisation reaches 1 per μm at 3.36 eV, and at 3.63 eV all of them do, a spread of 0.27 eV. By axis, it is first reached at 3.36 eV along a, 3.47 eV along b and 3.63 eV along c.", "Up to 10 eV, the mean ε₂, smoothed by 0.1 eV, has 6 peaks, of which the lowest in energy and the most prominent are 4.0 at 3.7 eV, 5.6 at 7.2 eV, 4.0 at 8.3 eV and 3.3 at 9.0 eV.", "The remaining notes are on the crystal's structure and ground state.", "The ground state's moments on plutonium are the spins alone, without the orbital moments that spin–orbit coupling brings. The real moments on plutonium, and their order, may be quite different, or they may vanish."]}, "run_times": {"this_property": ["HSE06 single point with band energies, 2 runs (18 atoms, 3×3×3 k-mesh, bands at 5 k-points, spin-polarised): 3.2 to 4.0 min each on 16 vCPUs (AMD EPYC).", "PBEsol+U single point, 2 runs (18 atoms, 8 k-points, spin-polarised): 9 s each on 4 vCPUs (AMD EPYC).", "PBEsol+U search for the lowest filling of the orbitals (18 atoms, 8 k-points, spin-polarised, light settings): 8 s on 4 vCPUs (AMD EPYC).", "r²SCAN single point with independent-particle optics, 2 runs (18 atoms, 144 k-points, spin-polarised): 35 s (1 k-point for the optics, 53 empty bands) and 40 min (92 empty bands, k·p interpolation between the k-points) on 16 vCPUs (AMD EPYC).", "Together these used 13 vCPU-hours."]}}